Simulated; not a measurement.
{"formula": "LiAgPu2S4", "space_group": "P2/m", "property": "relaxed structure and formation energy", "method": {"name": "r²SCAN", "program": "dft", "known_error": "On compounds of Pa to Cm in our tests, with or without rVV10, it missed over 50 measured formation enthalpies by 0.07 to 0.08 eV per atom and 147 volumes by 2.2% on average."}, "notes": ["A learned potential took the relaxation's first steps, and DFT finished it. No distortion of lower symmetry was looked for, except any that an order of spins or orbitals brings, so the crystal may be unstable against one.", "The values with spin–orbit coupling rest on a further run, with no atom moved and the spins started along c. All the others leave it out. With Pa to Cm we haven't tested the coupling's effect on the formation energy against measurement, and it can differ much between functionals and between programs.", "The hull is built from a list of measured and predicted phases of these elements, in the same method. Most of those were relaxed by a learned potential and then loosely by DFT, which in a few left the potential's cell as it was.", "In our tests the cohesive energies of 22 transition metals missed by 0.4 eV per atom on average, and a compound carries its elements' errors in proportion.", "In our tests the cohesive energies of Th to Cm missed by up to 1 eV per atom.", "The density takes Pu's mass number as 244.", "A label such as Pu1 counts that element's sites, in the structure's order.", "The formation energy is relative to bcc Li, fcc Ag, distorted δ-Pu (not its usual form, antiferromagnetic in r²SCAN, unlike the real metal) and orthorhombic S₈.", "Our list of phases has no other structure of this formula, so none was compared.", "A partly filled 5f shell has several states in r²SCAN, and a calculation can end in one that is up to 0.1 eV per atom above the lowest, with another gap and another ranking of the magnetic orders.", "The moments on plutonium are the spins alone, without the orbital moment, which opposes the spin and is usually as large or larger. The real moments on plutonium, and their order, may be quite different, or they may vanish. With five 5f electrons plutonium's real moment is about 1 μB at most, and with six it is zero, so a larger spin here doesn't mean a larger real moment.", "Plutonium has no stable isotope, so this crystal is radioactive.", "Its two gaps alone don't show whether spin–orbit coupling has inverted the bands.", "r²SCAN can choose the wrong magnetic order, or give one to a crystal that really has none."], "caution": "Some of these results are doubtful; see the notes after them.", "structure": {"cell": {"a": 6.507, "b": 4.081, "c": 7.045, "beta": 111.27}, "sites": [["Li", "1a", 0, 0, 0], ["Ag", "1f", 0, 0.5, 0.5], ["Pu", "1e", 0.5, 0.5, 0], ["Pu", "1g", 0.5, 0, 0.5], ["S", "2m", 0.2497, 0, 0.7545], ["S", "2n", 0.2519, 0.5, 0.2463]], "relaxed_in": "r²SCAN", "before_relaxation": {"source": "a calculated one from the Alexandria database", "left_out_as_compressed": true, "compared_with": "the relaxed cell, which is over 3% larger"}}, "values": {"formation_energy_eV_per_atom": -1.64, "energy_above_hull_meV_per_atom": 23, "cohesive_energy_eV_per_atom": 4.48, "band_gap_eV": 0.4, "gap_is_direct": false, "least_direct_gap_eV": 0.48, "density_g_per_cm3": 6.96, "volume_Å3_per_atom": 21.79, "magnetic_order": "ferromagnetic", "kind_of_order_is_decided_in_this_method": false, "net_moment_μB_per_formula_unit": 10.0, "formation_energy_with_spin_orbit_eV_per_atom": -1.618, "band_gap_with_spin_orbit_eV": 0.34, "dimensions_of_bonding": 3, "is_polar": false, "nearest_neighbours_Å": {"Li–S": 2.77, "Pu–S": 2.77, "Ag–S": 2.81}, "neighbours": {"Li": "6 S (2 at 2.77 and 4 at 2.79 Å) [LiS₆ octahedron, angles 86 to 94°]", "Ag": "6 S (4 at 2.81 and 2 at 2.83 Å) [AgS₆ octahedron, angles 86 to 94°]", "Pu1": "6 S (2 at 2.77 and 4 at 2.79 Å) [PuS₆ octahedron, angles 86 to 94°]", "Pu2": "6 S (4 at 2.81 and 2 at 2.83 Å) [PuS₆ octahedron, angles 86 to 94°]", "S1": "1 Li at 2.77 Å, 3 Pu (2 at 2.79 and 1 at 2.83 Å) and 2 Ag at 2.81 Å", "S2": "3 Pu (1 at 2.77 and 2 at 2.81 Å), 2 Li at 2.79 Å and 1 Ag at 2.83 Å"}, "shortest_distances_of_other_pairs_Å": {"Li–Pu": 3.83, "Ag–Pu": 3.83}, "lowest_mixture_of_other_formulas": [{"formula": "Pu2S3", "space_group": "Pnma", "share_of_atoms": 0.625, "formation_energy_eV_per_atom": -2.167, "structure_is_by_analogy": true}, {"formula": "LiAgS", "space_group": "Fddd", "share_of_atoms": 0.375, "formation_energy_eV_per_atom": -0.824, "structure_is_by_analogy": true}], "energy_above_that_mixture_meV_per_atom": 23}, "notes_on_the_results": {"notes": ["Through its 6 S, Li shares edges with 2 Li, 4 Ag and 6 Pu, and corners with 6 Pu. Through its 6 S, Ag shares edges with 4 Li, 2 Ag and 6 Pu, and corners with 6 Pu. Through its 6 S, Pu1 shares edges with 4 Li, 2 Ag and 6 Pu, and corners with 6 Ag. Through its 6 S, Pu2 shares edges with 2 Li, 4 Ag and 6 Pu, and corners with 6 Li.", "The magnetic order is undecided, since the runs disagree on how the lowest states rank.", "The band gap is indirect, from the zone-boundary point k = (0.5, 0, 0) to a point near k = (0.24, 0.5, 0.28). Both edges of the gap belong to the majority spin. The least direct gap within one spin lies at the zone-boundary point k = (0, 0.5, 0.5). r²SCAN puts the filled 5f levels of plutonium too high and the empty ones too low, so the real gap may be much wider than r²SCAN's. Here k is in the reciprocal axes of the conventional cell."]}, "run_times": {"relaxation_and_ground_state": ["The learned potential PET-OMat, first guess at the structure, which DFT may not use (8 atoms): 10 s on 4 vCPUs (AMD EPYC).", "r²SCAN single point (8 atoms, 54 k-points, spin-polarised): 67 s on 4 vCPUs (Intel Xeon).", "r²SCAN single point, 28 runs (spin-polarised): from 18 s (16 atoms, 144 k-points, light settings) to 27 min (32 atoms, 60 k-points) on 16 vCPUs, summing to 2.4 h.", "r²SCAN single point (32 atoms, 144 k-points, spin-polarised): 26 min on 32 vCPUs (Intel Xeon).", "r²SCAN relaxation, 4 runs (spin-polarised): from 65 s (8 atoms, 576 k-points, 2 steps) to 7.1 min (16 atoms, 120 k-points, 6 steps) on 16 vCPUs, summing to 13 min.", "r²SCAN relaxation (32 atoms, 30 k-points, spin-polarised, 4 steps): 13 min on 32 vCPUs (Intel Xeon).", "r²SCAN relaxation, with its SCF unconverged (32 atoms, 30 k-points, spin-polarised): 3.2 min on 16 vCPUs (Intel Xeon).", "r²SCAN single point, with its SCF unconverged (32 atoms, 144 k-points, spin-polarised): 12 min on 16 vCPUs (Intel Xeon).", "r²SCAN single point with band energies, 4 runs (8 atoms, 576 k-points, spin-polarised): from 2.4 min (bands at 44 k-points) to 5.5 min (bands at 217 k-points) on 16 vCPUs (Intel Xeon), summing to 13 min.", "r²SCAN single point with band energies (8 atoms, 72 k-points, bands at 16 k-points, spin-polarised): 4.1 min on 4 vCPUs (Intel Xeon).", "r²SCAN+SOC single point with band energies, 2 runs (8 atoms, 72 k-points): 6.5 min (bands at 16 k-points) and 8.7 min (with a search for the band edges over many further k-points) on 16 vCPUs (Intel Xeon).", "Together these used 74 vCPU-hours."]}}